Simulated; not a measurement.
{"formula": "YCuIn", "space_group": "P-62m", "property": "surface energy and work function", "of": {"face": "(1 1 -2 1)", "terminations": ["2 Cu, with 2 Y at 0.24 Å beneath it as cut", "CuIn, with Y at 0.47 Å beneath it as cut"]}, "method": {"name": "r²SCAN on a slab", "program": "dft", "known_error": "In our r²SCAN tests, work functions were 0.2 eV too low on average and up to 0.7 (37 faces of 16 crystals), and five elements' mean surface energies within 21% of measurement; compounds' are untested."}, "notes": ["The surface stress is rough: in our test on one face of a metal, it went from 0.8 to 1.9 N/m with the mesh and the thickness.", "The cut breaks 12.9 Y–In (3.17 to 3.31 Å), 10.0 Y–Cu (2.98 to 3.07 Å), 7.2 Cu–In (2.72 to 2.83 Å) and 2.9 In–In (3.31 Å) bonds per nm², for the two new faces together.", "The slab's two sides differ, so its energy and stress are their means, and any pair of numbers is in the order of the terminations.", "The slab is bare and stoichiometric. A learned potential (PET-OMat) chose its cut and starting positions, from which r²SCAN relaxed it, with its middle held. A reconstruction may have been missed, and no other thickness was tried."], "structure": {"cell": {"a": 7.488, "c": 3.878}, "sites": [["Y", "3f", 0.4096, 0, 0], ["Cu", "1a", 0, 0, 0], ["Cu", "2d", "1/3", "2/3", 0.5], ["In", "3g", 0.7449, 0, 0.5]], "relaxed_in": "r²SCAN", "starting_structure": "a calculated one from the Materials Project", "slab": {"atoms": 36, "thickness_A": 10.8, "surface_cell": {"a": 8.43, "b": 8.43, "gamma": 100.5}}}, "values": {"mean_surface_energy_J_per_m2": 1.19, "work_function_eV": [3.46, 4.07], "mean_tensile_surface_stress_averaged_over_directions_N_per_m": 1.1, "outer_atoms_move_out_from_slab_middle_A": [{"Cu": -0.26}, {"In": -0.04, "Cu": -0.08}]}, "ground_state": {"method": "r²SCAN", "program": "dft", "energy_above_hull_meV_per_atom": 0, "magnetic_order": "none"}, "run_times": {"this_property": ["The learned potential PET-OMat, first guess at the structure, which DFT may not use (9 atoms): 8 s on 4 vCPUs (Intel Xeon).", "The learned potential PET-OMat, screening and relaxations of candidate slabs, 3 runs (at most 112 atoms): from 24 s (1 face) to 2.5 min (10 faces) on 16 vCPUs, summing to 3.5 min.", "r²SCAN relaxation in a fixed cell (36 atoms, 25 k-points, cell with vacuum, 5 steps): 88 s on 16 vCPUs (Intel Xeon).", "r²SCAN single point, 4 runs: from 34 s (9 atoms, 1,088 k-points) to 3.1 min (36 atoms, 49 k-points, cell with vacuum) on 4 vCPUs, summing to 6.8 min.", "r²SCAN relaxation in a fixed cell, 3 runs (cell with vacuum): from 22 s (27 atoms, 25 k-points, 5 steps) to 59 s (36 atoms, 30 k-points, 4 steps) on 16 vCPUs (AMD EPYC), summing to 1.9 min.", "r²SCAN single point, 4 runs: from 24 s (27 atoms, 64 k-points, cell with vacuum) to 82 s (36 atoms, 56 k-points, cell with vacuum) on 16 vCPUs (AMD EPYC), summing to 3.2 min.", "Together these used 3.1 vCPU-hours.", "These runs were for 4 cuts of its faces together."]}}